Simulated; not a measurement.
{"formula": "Zr2InC", "space_group": "P6_3/mmc", "property": "phonon spectrum", "method": {"name": "harmonic phonons by finite displacements in r²SCAN", "program": "The DFT code for the forces and phonopy 4.13 for the interpolation, with our own scripts for the force constants and sums", "known_error": "In our tests on crystals that r²SCAN makes metals without moments, the entropy at 298 K was typically 2% from the measured one and at worst 13% too low (13 crystals), the highest optical frequency at Γ, without any longitudinal shift, typically 4% and at worst 14% (14), and the zone's boundary wasn't tested."}, "notes": ["The force constants are from frozen waves at 8 distinct wavevectors, on a superlattice that is at least 13 Å across.", "The electrons are smeared by 0.15 eV, which weakens any anomaly that comes from the Fermi surface.", "The sums over the modes are given whether or not the crystal survives to each temperature, and leave out anharmonicity, thermal expansion and the electrons' part.", "The k-points can move a metal's low modes far: in our tests a denser mesh raised one by half in one metal, and made a large imaginary one real in another.", "An instability that the Fermi surface causes between the calculated wavevectors could be missed, as could a weak one to a uniform strain.", "The Debye temperature is that of a Debye spectrum with the same mean frequency, and can lie far from the usual one, which rests on the sound waves.", "The dispersion's lines are in the reciprocal axes of the conventional cell, and run from Γ up to the wave that doubles the primitive cell. A point with * is interpolated, which is least sure for the lowest branches, and can make a real mode imaginary."], "structure": {"cell": {"a": 3.363, "c": 15.029}, "sites": [["Zr", "4f", "1/3", "2/3", 0.5824], ["In", "2c", "1/3", "2/3", 0.25], ["C", "2a", 0, 0, 0]], "relaxed_in": "r²SCAN", "starting_structure": "a calculated one from the Materials Project"}, "values": {"has_imaginary_modes": false, "highest_frequency_cm-1": 582, "optical_frequencies_at_gamma_cm-1": [62, 62, 66, 66, 86, 86, 107, 126, 171, 179, 179, 181, 181, 261, 273, 512, 522, 563, 563, 565, 565], "frequencies_at_zone_boundary_cm-1": {"A": [36, 36, 36, 36, 62, 62, 81, 81, 81, 81, 156, 156, 180, 180, 180, 180, 268, 268, 518, 518, 564, 564, 564, 564], "M": [64, 64, 95, 96, 123, 129, 178, 178, 180, 189, 190, 190, 191, 192, 232, 232, 247, 252, 492, 495, 567, 569, 573, 574], "L": [64, 64, 96, 96, 126, 126, 179, 179, 182, 182, 191, 191, 192, 192, 232, 232, 250, 250, 494, 494, 568, 568, 574, 574]}, "dispersion_cm-1": {"(ζ, 0, 0)": {"ζ = 0": [0, 0, 0, 62, 62, 66, 66, 86, 86, 107, 126, 171, 179, 179, 181, 181, 261, 273, 512, 522, 563, 563, 565, 565], "ζ = 1/8*": [47, 48, 65, 68, 70, 85, 95, 100, 114, 116, 135, 161, 182, 183, 193, 198, 257, 268, 514, 522, 560, 560, 566, 566], "ζ = 1/4": [65, 69, 77, 91, 96, 120, 126, 130, 138, 154, 171, 175, 187, 189, 216, 219, 248, 257, 513, 515, 557, 558, 569, 569], "ζ = 3/8*": [65, 67, 90, 97, 121, 127, 162, 163, 164, 168, 190, 192, 193, 196, 231, 233, 244, 250, 501, 502, 566, 567, 568, 570], "ζ = 1/2": [64, 64, 95, 96, 123, 129, 178, 178, 180, 189, 190, 190, 191, 192, 232, 232, 247, 252, 492, 495, 567, 569, 573, 574]}, "(ζ, ζ, 0)": {"ζ = 0": [0, 0, 0, 62, 62, 66, 66, 86, 86, 107, 126, 171, 179, 179, 181, 181, 261, 273, 512, 522, 563, 563, 565, 565], "ζ = 1/6*": [68, 75, 83, 91, 107, 122, 140, 140, 146, 154, 180, 184, 198, 200, 219, 222, 246, 253, 511, 512, 560, 560, 570, 571], "ζ = 1/4": [77, 82, 95, 95, 126, 127, 170, 171, 178, 178, 189, 195, 221, 222, 225, 230, 242, 245, 497, 497, 575, 575, 575, 576], "ζ = 1/3*": [84, 84, 97, 98, 128, 128, 187, 187, 188, 189, 191, 191, 224, 224, 229, 229, 244, 244, 492, 493, 580, 580, 582, 582], "ζ = 1/2": [64, 64, 95, 96, 123, 129, 178, 178, 180, 189, 190, 190, 191, 192, 232, 232, 247, 252, 492, 495, 567, 569, 573, 574]}, "(0, 0, ζ)": {"ζ = 0": [0, 0, 0, 62, 62, 66, 66, 86, 86, 107, 126, 171, 179, 179, 181, 181, 261, 273, 512, 522, 563, 563, 565, 565], "ζ = 1/8*": [9, 9, 16, 58, 58, 70, 70, 85, 85, 101, 131, 170, 179, 179, 181, 181, 262, 273, 512, 522, 563, 563, 565, 565], "ζ = 1/4*": [19, 19, 32, 51, 51, 74, 74, 84, 84, 89, 140, 167, 179, 179, 180, 180, 263, 272, 514, 521, 563, 563, 564, 564], "ζ = 3/8*": [28, 28, 44, 44, 47, 76, 78, 78, 83, 83, 149, 163, 180, 180, 180, 180, 266, 270, 516, 520, 563, 563, 564, 564], "ζ = 1/2": [36, 36, 36, 36, 62, 62, 81, 81, 81, 81, 156, 156, 180, 180, 180, 180, 268, 268, 518, 518, 564, 564, 564, 564]}}, "density_of_states": {"bin_width_cm-1": 40, "percent_of_modes": [0, 9, 12, 12, 21, 12, 8, 0, 0, 0, 0, 0, 8, 2, 14]}, "mean_frequency_cm-1": 257, "mean_frequency_by_element_cm-1": {"Zr": 196, "In": 100, "C": 535}, "debye_temperature_of_the_mean_frequency_K": 493, "widest_gap_cm-1": 219, "branch_groups": [{"branches": 16, "range_cm-1": [0, 233], "kinetic_energy_percent": {"Zr": 62, "In": 37}}, {"branches": 2, "range_cm-1": [241, 273], "kinetic_energy_percent": {"Zr": 98}}, {"branches": 2, "range_cm-1": [492, 522], "kinetic_energy_percent": {"C": 96}}, {"branches": 4, "range_cm-1": [556, 582], "kinetic_energy_percent": {"C": 97}}], "zero_point_energy_meV_per_atom": 47.8, "vibrational_free_energy_meV_per_atom": {"50 K": 47, "100 K": 45, "200 K": 30, "298 K": 6, "600 K": -107, "1000 K": -315}, "vibrational_entropy_J_per_K_mol_atoms": {"50 K": 2.5, "100 K": 8.6, "200 K": 19.4, "298 K": 27.4, "600 K": 43.3, "1000 K": 55.7}, "isochoric_heat_capacity_J_per_K_mol_atoms": {"50 K": 5.5, "100 K": 12.3, "200 K": 18.6, "298 K": 21.3, "600 K": 23.9, "1000 K": 24.5}, "isochoric_specific_heat_at_298_K_J_per_g_K": 0.275, "mean_on_site_force_constant_N_per_m": {"Zr": 229, "In": 75, "C": 207}, "rms_displacement_along_one_axis_at_298_K_Å": {"Zr": 0.057, "In": 0.092, "C": 0.067}, "rms_displacement_along_one_axis_at_0_K_Å": {"Zr": 0.032, "In": 0.04, "C": 0.053}, "rms_displacement_by_axis_at_298_K_Å": {"Zr": {"c": 0.057, "perpendicular to c": 0.057}, "In": {"c": 0.067, "perpendicular to c": 0.102}, "C": {"c": 0.072, "perpendicular to c": 0.064}}}, "ground_state": {"method": "r²SCAN", "program": "dft", "energy_above_hull_meV_per_atom": 0, "magnetic_order": "none"}, "notes_on_the_results": {"notes": ["The zone's boundary is listed only where a wave doubles the cell. The softest mode there has 58% of its kinetic energy on Zr and 38% on In, and moves the atoms mostly perpendicular to c."]}, "run_times": {"this_property": ["r²SCAN single point (8 atoms, 1,024 k-points): 17 s on 4 vCPUs (AMD EPYC).", "r²SCAN single point, 32 runs: from 25 s (8 atoms, 1,024 k-points) to 3.1 min (32 atoms, 256 k-points) on 16 vCPUs (AMD EPYC), summing to 48 min.", "phonopy, phonon spectrum and thermal properties from given force constants (8 atoms): 2 s on 4 vCPUs (AMD EPYC).", "phonopy, phonon density of states from given force constants (8 atoms): 2 s on 4 vCPUs (AMD EPYC).", "phonopy, phonon dispersion from given force constants (8 atoms): 1 s on 4 vCPUs (AMD EPYC).", "Together these used 13 vCPU-hours."]}}